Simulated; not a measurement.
{"material": "amorphous Nb₀.₇Zr₀.₃O₂.₃₅ on GaN", "family": "amorphous insulators on GaN and silicon carbide", "design": {"channel": "GaN", "host": "Nb", "guest": "Zr", "share": 0.3, "nitrogen": 0}, "what": "one periodic stack of amorphous Nb₀.₇Zr₀.₃O₂.₃₅ and GaN(0001), with two interfaces", "formula": "Ga120Nb22Zr9H18N120O82", "method": "Quenched from the melt with the learned potential PET-MAD, and partly relaxed in r²SCAN with the channel's inner planes held. The barriers use this stack's line-up, HSE06 edges for the channel, and dielectric-dependent PBE0 edges for the vibrating glass. The channel is two mirrored halves, whose backs are capped with hydrogen and face each other across a gap.", "check_against_measurements": {"summary": "Barriers for holes were compared with 18 photoemission values from three groups, mostly of simple oxides on GaN. A change of insulator within one group's values was 0.63 eV off, against 1.03 eV for predicting no change, but among the metal oxides alone it was hardly better than predicting no change. Barriers for electrons failed the same check (1.6 eV off, no better than no change), and oxynitrides, the interface's own dipole and the other properties are unchecked.", "properties": {"barrier for holes": {"bar": "missed, with an error in a change of 0.63 eV, where 0.5 was allowed and predicting no change gives 1.03", "least_change_taken_as_resolved": "0.65 eV"}}, "failed": {"barrier for electrons": "an error in a change of 1.63 eV, against a bar of 0.50 and 1.60 for predicting no change"}}, "known_limit": "Against 12 measured cases on GaN and SiC, ten of this method's conduction edges were within about 0.8 eV, as often high as low. MgO's was about 3 eV too low, and that of an oxide of Al and Ti 1.5 eV too high. So a change in the barrier for electrons between insulators was no better than predicting none.", "caveats": ["By our own rule, a cell is partly crystallised if its cations' strongest Bragg peak is over half a perfect crystal's. Glassy ones have 0.15 to 0.4 of it, and some lie between.", "The hybrid's gaps of these glasses can miss those of real films by about 2 eV either way. Silica's is 9.9 eV against a measured 8.9 (Afanas'ev and Stesmans, 2000), and MgO's barriers on GaN are 2.3 eV for holes and 0.1 for electrons, against a measured 1.2 and 2.8 (Supardan and colleagues, 2019)."], "quench_ps": 14.1, "partly_crystallised": false, "strongest_bragg_peak_of_the_cations": 0.271, "barriers_ev": {"electrons": 0.597, "holes": 1.566}, "r2scan_gap_at_one_k_point_ev": 2.318, "largest_force_left_ev_angstrom": 0.086, "structure_from_learned_potential": {"lattice_angstrom": [[9.567, 5.524, 0.0], [-9.567, 5.524, 0.0], [0.0, 0.0, 46.875]], "sites_fractional": [["Ga", 0.9997, 0.4966, 0.5992], ["Ga", 0.1698, 0.832, 0.5963], ["Ga", 0.0058, 0.9979, 0.5992], ["Ga", 0.1642, 0.3311, 0.5987], ["Ga", 0.3339, 0.6652, 0.5992], ["Ga", 0.3386, 0.1687, 0.5979], ["Ga", 0.5056, 0.5048, 0.5984], ["Ga", 0.6697, 0.8362, 0.5985], ["Ga", 0.5003, 0.0007, 0.5993], ["Ga", 0.6697, 0.3363, 0.5984], ["Ga", 0.8414, 0.6704, 0.5981], ["Ga", 0.8329, 0.1666, 0.5982], ["N", 0.1676, 0.662, 0.5852], ["N", 0.3364, 0.0009, 0.5844], ["N", 0.1702, 0.1666, 0.5857], ["N", 0.3341, 0.4984, 0.5856], ["N", 0.4999, 0.8336, 0.5853], ["N", 0.504, 0.3381, 0.585], ["N", 0.6739, 0.6714, 0.5851], ["N", 0.8388, 0.0012, 0.5858], ["N", 0.6661, 0.1677, 0.5851], ["N", 0.8363, 0.5016, 0.5846], ["N", 0.004, 0.834, 0.5835], ["N", 0.9986, 0.3315, 0.5841], ["Ga", 0.1666, 0.6652, 0.5433], ["Ga", 0.3342, 0.0003, 0.543], ["Ga", 0.1669, 0.1665, 0.5436], ["Ga", 0.3332, 0.4996, 0.5436], ["Ga", 0.4997, 0.8334, 0.5435], ["Ga", 0.5009, 0.3344, 0.5433], ["Ga", 0.668, 0.6675, 0.5433], ["Ga", 0.8344, 0.0002, 0.5436], ["Ga", 0.6665, 0.1669, 0.5434], ["Ga", 0.834, 0.5003, 0.5433], ["Ga", 0.0001, 0.8334, 0.5426], ["Ga", 0.9996, 0.3333, 0.5431], ["N", 0.0, 0.5, 0.5295], ["N", 0.1667, 0.8333, 0.5295], ["N", 0.0, 0.0, 0.5295], ["N", 0.1667, 0.3333, 0.5295], ["N", 0.3333, 0.6667, 0.5295], ["N", 0.3333, 0.1667, 0.5295], ["N", 0.5, 0.5, 0.5295], ["N", 0.6667, 0.8333, 0.5295], ["N", 0.5, 0.0, 0.5295], ["N", 0.6667, 0.3333, 0.5295], ["N", 0.8333, 0.6667, 0.5295], ["N", 0.8333, 0.1667, 0.5295], ["Ga", 0.0, 0.5, 0.4877], ["Ga", 0.1667, 0.8333, 0.4877], ["Ga", 0.0, 0.0, 0.4877], ["Ga", 0.1667, 0.3333, 0.4877], ["Ga", 0.3333, 0.6667, 0.4877], ["Ga", 0.3333, 0.1667, 0.4877], ["Ga", 0.5, 0.5, 0.4877], ["Ga", 0.6667, 0.8333, 0.4877], ["Ga", 0.5, 0.0, 0.4877], ["Ga", 0.6667, 0.3333, 0.4877], ["Ga", 0.8333, 0.6667, 0.4877], ["Ga", 0.8333, 0.1667, 0.4877], ["N", 0.1667, 0.6667, 0.4741], ["N", 0.3333, 1.0, 0.4741], ["N", 0.1667, 0.1667, 0.4741], ["N", 0.3333, 0.5, 0.4741], ["N", 0.5, 0.8333, 0.4741], ["N", 0.5, 0.3333, 0.4741], ["N", 0.6667, 0.6667, 0.4741], ["N", 0.8333, 1.0, 0.4741], ["N", 0.6667, 0.1667, 0.4741], ["N", 0.8333, 0.5, 0.4741], ["N", 0.0, 0.8333, 0.4741], ["N", 1.0, 0.3333, 0.4741], ["Ga", 0.1667, 0.6667, 0.4323], ["Ga", 0.3333, 1.0, 0.4323], ["Ga", 0.1667, 0.1667, 0.4323], ["Ga", 0.3333, 0.5, 0.4323], ["Ga", 0.5, 0.8333, 0.4323], ["Ga", 0.5, 0.3333, 0.4323], ["Ga", 0.6667, 0.6667, 0.4323], ["Ga", 0.8333, 1.0, 0.4323], ["Ga", 0.6667, 0.1667, 0.4323], ["Ga", 0.8333, 0.5, 0.4323], ["Ga", 0.0, 0.8333, 0.4323], ["Ga", 1.0, 0.3333, 0.4323], ["N", 0.0, 0.5, 0.4187], ["N", 0.1667, 0.8333, 0.4187], ["N", 0.0, 0.0, 0.4187], ["N", 0.1667, 0.3333, 0.4187], ["N", 0.3333, 0.6667, 0.4187], ["N", 0.3333, 0.1667, 0.4187], ["N", 0.5, 0.5, 0.4187], ["N", 0.6667, 0.8333, 0.4187], ["N", 0.5, 0.0, 0.4187], ["N", 0.6667, 0.3333, 0.4187], ["N", 0.8333, 0.6667, 0.4187], ["N", 0.8333, 0.1667, 0.4187], ["Ga", 0.0, 0.5, 0.3769], ["Ga", 0.1667, 0.8333, 0.3769], ["Ga", 0.0, 0.0, 0.3769], ["Ga", 0.1667, 0.3333, 0.3769], ["Ga", 0.3333, 0.6667, 0.3769], ["Ga", 0.3333, 0.1667, 0.3769], ["Ga", 0.5, 0.5, 0.3769], ["Ga", 0.6667, 0.8333, 0.3769], ["Ga", 0.5, 0.0, 0.3769], ["Ga", 0.6667, 0.3333, 0.3769], ["Ga", 0.8333, 0.6667, 0.3769], ["Ga", 0.8333, 0.1667, 0.3769], ["N", 0.1667, 0.6667, 0.3633], ["N", 0.3333, 1.0, 0.3633], ["N", 0.1667, 0.1667, 0.3633], ["N", 0.3333, 0.5, 0.3633], ["N", 0.5, 0.8333, 0.3633], ["N", 0.5, 0.3333, 0.3633], ["N", 0.6667, 0.6667, 0.3633], ["N", 0.8333, 1.0, 0.3633], ["N", 0.6667, 0.1667, 0.3633], ["N", 0.8333, 0.5, 0.3633], ["N", 0.0, 0.8333, 0.3633], ["N", 1.0, 0.3333, 0.3633], ["H", 0.3333, 1.0, 0.3415], ["H", 0.1667, 0.1667, 0.3415], ["H", 0.3333, 0.5, 0.3415], ["H", 0.5, 0.8333, 0.3415], ["H", 0.6667, 0.6667, 0.3415], ["H", 0.6667, 0.1667, 0.3415], ["H", 0.8333, 0.5, 0.3415], ["H", 0.0, 0.8333, 0.3415], ["H", 1.0, 0.3333, 0.3415], ["Ga", 0.005, 0.502, 0.0002], ["Ga", 0.1656, 0.8321, 0.9985], ["Ga", 0.0064, 0.9988, 0.9988], ["Ga", 0.1697, 0.3368, 0.9979], ["Ga", 0.3367, 0.6674, 0.9993], ["Ga", 0.339, 0.1701, 0.0004], ["Ga", 0.5, 0.4977, 0.0003], ["Ga", 0.6678, 0.8358, 0.9983], ["Ga", 0.5024, 0.0018, 0.9996], ["Ga", 0.6709, 0.3362, 0.0019], ["Ga", 0.8355, 0.6674, 0.0012], ["Ga", 0.8373, 0.1668, 0.0009], ["N", 0.1713, 0.6692, 0.0131], ["N", 0.3328, 0.9988, 0.0129], ["N", 0.1697, 0.1701, 0.0125], ["N", 0.3347, 0.5015, 0.0135], ["N", 0.5004, 0.834, 0.0134], ["N", 0.5023, 0.3352, 0.0148], ["N", 0.6663, 0.6674, 0.0127], ["N", 0.8388, 0.9991, 0.0125], ["N", 0.6701, 0.1662, 0.014], ["N", 0.8394, 0.5029, 0.0141], ["N", 0.003, 0.8336, 0.0142], ["N", 0.0037, 0.3349, 0.014], ["Ga", 0.1677, 0.6675, 0.0549], ["Ga", 0.333, 0.9993, 0.0548], ["Ga", 0.1669, 0.1675, 0.0546], ["Ga", 0.3329, 0.5001, 0.055], ["Ga", 0.4999, 0.8332, 0.0549], ["Ga", 0.4998, 0.3336, 0.0558], ["Ga", 0.6663, 0.667, 0.0548], ["Ga", 0.8343, 0.9994, 0.0547], ["Ga", 0.667, 0.1661, 0.0555], ["Ga", 0.8347, 0.5006, 0.0556], ["Ga", 0.0011, 0.8339, 0.0554], ["Ga", 0.0012, 0.3339, 0.0552], ["N", 0.0, 0.5, 0.0691], ["N", 0.1667, 0.8333, 0.0691], ["N", 0.0, 0.0, 0.0691], ["N", 0.1667, 0.3333, 0.0691], ["N", 0.3333, 0.6667, 0.0691], ["N", 0.3333, 0.1667, 0.0691], ["N", 0.5, 0.5, 0.0691], ["N", 0.6667, 0.8333, 0.0691], ["N", 0.5, 0.0, 0.0691], ["N", 0.6667, 0.3333, 0.0691], ["N", 0.8333, 0.6667, 0.0691], ["N", 0.8333, 0.1667, 0.0691], ["Ga", 0.0, 0.5, 0.1108], ["Ga", 0.1667, 0.8333, 0.1108], ["Ga", 0.0, 0.0, 0.1108], ["Ga", 0.1667, 0.3333, 0.1108], ["Ga", 0.3333, 0.6667, 0.1108], ["Ga", 0.3333, 0.1667, 0.1108], ["Ga", 0.5, 0.5, 0.1108], ["Ga", 0.6667, 0.8333, 0.1108], ["Ga", 0.5, 0.0, 0.1108], ["Ga", 0.6667, 0.3333, 0.1108], ["Ga", 0.8333, 0.6667, 0.1108], ["Ga", 0.8333, 0.1667, 0.1108], ["N", 0.1667, 0.6667, 0.1245], ["N", 0.3333, 1.0, 0.1245], ["N", 0.1667, 0.1667, 0.1245], ["N", 0.3333, 0.5, 0.1245], ["N", 0.5, 0.8333, 0.1245], ["N", 0.5, 0.3333, 0.1245], ["N", 0.6667, 0.6667, 0.1245], ["N", 0.8333, 1.0, 0.1245], ["N", 0.6667, 0.1667, 0.1245], ["N", 0.8333, 0.5, 0.1245], ["N", 0.0, 0.8333, 0.1245], ["N", 1.0, 0.3333, 0.1245], ["Ga", 0.1667, 0.6667, 0.1662], ["Ga", 0.3333, 1.0, 0.1662], ["Ga", 0.1667, 0.1667, 0.1662], ["Ga", 0.3333, 0.5, 0.1662], ["Ga", 0.5, 0.8333, 0.1662], ["Ga", 0.5, 0.3333, 0.1662], ["Ga", 0.6667, 0.6667, 0.1662], ["Ga", 0.8333, 1.0, 0.1662], ["Ga", 0.6667, 0.1667, 0.1662], ["Ga", 0.8333, 0.5, 0.1662], ["Ga", 0.0, 0.8333, 0.1662], ["Ga", 1.0, 0.3333, 0.1662], ["N", 0.0, 0.5, 0.1799], ["N", 0.1667, 0.8333, 0.1799], ["N", 0.0, 0.0, 0.1799], ["N", 0.1667, 0.3333, 0.1799], ["N", 0.3333, 0.6667, 0.1799], ["N", 0.3333, 0.1667, 0.1799], ["N", 0.5, 0.5, 0.1799], ["N", 0.6667, 0.8333, 0.1799], ["N", 0.5, 0.0, 0.1799], ["N", 0.6667, 0.3333, 0.1799], ["N", 0.8333, 0.6667, 0.1799], ["N", 0.8333, 0.1667, 0.1799], ["Ga", 0.0, 0.5, 0.2216], ["Ga", 0.1667, 0.8333, 0.2216], ["Ga", 0.0, 0.0, 0.2216], ["Ga", 0.1667, 0.3333, 0.2216], ["Ga", 0.3333, 0.6667, 0.2216], ["Ga", 0.3333, 0.1667, 0.2216], ["Ga", 0.5, 0.5, 0.2216], ["Ga", 0.6667, 0.8333, 0.2216], ["Ga", 0.5, 0.0, 0.2216], ["Ga", 0.6667, 0.3333, 0.2216], ["Ga", 0.8333, 0.6667, 0.2216], ["Ga", 0.8333, 0.1667, 0.2216], ["N", 0.1667, 0.6667, 0.2353], ["N", 0.3333, 1.0, 0.2353], ["N", 0.1667, 0.1667, 0.2353], ["N", 0.3333, 0.5, 0.2353], ["N", 0.5, 0.8333, 0.2353], ["N", 0.5, 0.3333, 0.2353], ["N", 0.6667, 0.6667, 0.2353], ["N", 0.8333, 1.0, 0.2353], ["N", 0.6667, 0.1667, 0.2353], ["N", 0.8333, 0.5, 0.2353], ["N", 0.0, 0.8333, 0.2353], ["N", 1.0, 0.3333, 0.2353], ["H", 0.3333, 1.0, 0.257], ["H", 0.1667, 0.1667, 0.257], ["H", 0.3333, 0.5, 0.257], ["H", 0.5, 0.8333, 0.257], ["H", 0.6667, 0.6667, 0.257], ["H", 0.6667, 0.1667, 0.257], ["H", 0.8333, 0.5, 0.257], ["H", 0.0, 0.8333, 0.257], ["H", 1.0, 0.3333, 0.257], ["O", 0.4948, 0.9961, 0.862], ["O", 0.5116, 0.6758, 0.9168], ["Zr", 0.8036, 0.4682, 0.8906], ["Nb", 0.4364, 0.1168, 0.6676], ["O", 0.183, 0.6136, 0.72], ["O", 0.0257, 0.1576, 0.741], ["Zr", 0.7005, 0.757, 0.8906], ["O", 0.3697, 0.083, 0.9137], ["Nb", 0.9381, 0.768, 0.9291], ["Nb", 0.9643, 0.2644, 0.7625], ["Nb", 0.6804, 0.0768, 0.8715], ["O", 0.8678, 0.8777, 0.9169], ["Zr", 0.3044, 0.9531, 0.8787], ["O", 0.5818, 0.683, 0.8552], ["O", 0.653, 0.8642, 0.9607], ["O", 0.5095, 0.0179, 0.9603], ["O", 0.4619, 0.484, 0.961], ["O", 0.6578, 0.4281, 0.8522], ["O", 0.3417, 0.6663, 0.9575], ["O", 0.662, 0.3425, 0.964], ["O", 0.9346, 0.7139, 0.8023], ["Nb", 0.9828, 0.3378, 0.9378], ["O", 0.1681, 0.4295, 0.8507], ["O", 0.9738, 0.4668, 0.6383], ["Nb", 0.0696, 0.8566, 0.6615], ["Nb", 0.5405, 0.4402, 0.7133], ["Nb", 0.6823, 0.2992, 0.8251], ["O", 0.5842, 0.3478, 0.9024], ["O", 0.123, 0.6247, 0.8074], ["O", 0.3789, 0.6004, 0.802], ["O", 0.4344, 0.4284, 0.835], ["O", 0.5985, 0.1118, 0.6863], ["O", 0.1751, 0.3634, 0.9585], ["Nb", 0.4696, 0.3493, 0.8695], ["Zr", 0.1727, 0.4787, 0.8085], ["Nb", 0.9982, 0.56, 0.7179], ["O", 0.3491, 0.6595, 0.6396], ["O", 0.4481, 0.5597, 0.6946], ["O", 0.8436, 0.3652, 0.9208], ["Zr", 0.9847, 0.3106, 0.6618], ["O", 0.5313, 0.5551, 0.6367], ["Nb", 0.8185, 0.5098, 0.6612], ["O", 0.634, 0.1012, 0.9117], ["O", 0.1819, 0.4927, 0.9139], ["O", 0.9251, 0.383, 0.7412], ["O", 0.7551, 0.2746, 0.8665], ["O", 0.1279, 0.9202, 0.8414], ["O", 0.1182, 0.3559, 0.6958], ["O", 0.666, 0.9194, 0.8947], ["O", 0.946, 0.6441, 0.7462], ["O", 0.4777, 0.2688, 0.6945], ["O", 0.6677, 0.4811, 0.7418], ["Nb", 0.0631, 0.709, 0.8348], ["O", 0.6958, 0.5368, 0.6839], ["O", 0.5609, 0.8421, 0.6848], ["O", 0.0531, 0.988, 0.9606], ["O", 0.8119, 0.1552, 0.6378], ["O", 0.3797, 0.1755, 0.6362], ["O", 0.209, 0.7592, 0.8601], ["O", 0.8493, 0.6878, 0.9625], ["Nb", 0.8087, 0.5816, 0.7773], ["O", 0.9971, 0.6365, 0.9113], ["O", 0.7675, 0.6242, 0.9056], ["O", 0.269, 0.9755, 0.6793], ["O", 0.9803, 0.2497, 0.9003], ["O", 0.9414, 0.0003, 0.8069], ["Nb", 0.1531, 0.3221, 0.8827], ["O", 0.8619, 0.8199, 0.8599], ["O", 0.1752, 0.825, 0.6352], ["O", 0.9971, 0.6781, 0.6855], ["Zr", 0.5452, 0.892, 0.9315], ["O", 0.5177, 0.2299, 0.8118], ["O", 0.8844, 0.6779, 0.6377], ["O", 0.1211, 0.3119, 0.6365], ["O", 0.3584, 0.1738, 0.961], ["O", 0.8728, 0.1951, 0.9618], ["Nb", 0.9221, 0.0085, 0.714], ["O", 0.8182, 0.0376, 0.8499], ["O", 0.6382, 0.8325, 0.8062], ["O", 0.6543, 0.5939, 0.7918], ["O", 0.8468, 0.0895, 0.6867], ["O", 0.7909, 0.0964, 0.7707], ["O", 0.7921, 0.8635, 0.7309], ["O", 0.0274, 0.9475, 0.6945], ["O", 0.9882, 0.2946, 0.8022], ["Nb", 0.362, 0.5181, 0.9345], ["O", 0.1078, 0.1621, 0.86], ["O", 0.6869, 0.3687, 0.6378], ["O", 0.5128, 0.0172, 0.6391], ["O", 0.1702, 0.4248, 0.7635], ["O", 0.3634, 0.4178, 0.894], ["Nb", 0.9932, 0.9817, 0.8437], ["O", 0.0362, 0.5076, 0.9606], ["Zr", 0.1778, 0.6818, 0.9318], ["Nb", 0.2042, 0.0714, 0.9339], ["Nb", 0.535, 0.6131, 0.8187], ["O", 0.0248, 0.9625, 0.6374], ["O", 0.3815, 0.3925, 0.7354], ["Nb", 0.6622, 0.0116, 0.666], ["O", 0.928, 0.5632, 0.8543], ["O", 0.3461, 0.8303, 0.9109], ["O", 0.18, 0.1965, 0.9148], ["O", 0.6848, 0.1224, 0.822], ["O", 0.1223, 0.91, 0.907], ["O", 0.8836, 0.4154, 0.6883], ["O", 0.3677, 0.1668, 0.8632], ["Nb", 0.4972, 0.6725, 0.6594], ["Nb", 0.7679, 0.0133, 0.8081], ["O", 0.7957, 0.4235, 0.7942], ["Zr", 0.555, 0.2024, 0.9361], ["Zr", 0.2578, 0.4685, 0.7227], ["O", 0.1497, 0.8061, 0.9588], ["O", 0.6497, 0.8449, 0.6377]]}, "structure_after_r2scan": {"lattice_angstrom": [[9.567, 5.524, 0.0], [-9.567, 5.524, 0.0], [0.0, 0.0, 46.875]], "sites_fractional": [["Ga", 0.9971, 0.4953, 0.5994], ["Ga", 0.1679, 0.8308, 0.5968], ["Ga", 0.0037, 0.9963, 0.5995], ["Ga", 0.1617, 0.3298, 0.5992], ["Ga", 0.332, 0.6641, 0.599], ["Ga", 0.3366, 0.1677, 0.5979], ["Ga", 0.5032, 0.5035, 0.5986], ["Ga", 0.6672, 0.8346, 0.5987], ["Ga", 0.4982, 0.9999, 0.5992], ["Ga", 0.6674, 0.335, 0.5984], ["Ga", 0.8393, 0.6692, 0.5982], ["Ga", 0.8302, 0.1648, 0.5983], ["N", 0.1656, 0.6611, 0.5853], ["N", 0.3341, 0.9997, 0.5845], ["N", 0.1679, 0.1655, 0.5858], ["N", 0.3319, 0.4971, 0.5857], ["N", 0.4982, 0.8327, 0.5853], ["N", 0.5019, 0.3371, 0.585], ["N", 0.6717, 0.6702, 0.5853], ["N", 0.8367, 0.9996, 0.586], ["N", 0.6642, 0.1665, 0.585], ["N", 0.8343, 0.5007, 0.5846], ["N", 0.0025, 0.8327, 0.5837], ["N", 0.9962, 0.3302, 0.5843], ["Ga", 0.1663, 0.6652, 0.5434], ["Ga", 0.3339, 0.0001, 0.5431], ["Ga", 0.1666, 0.1665, 0.5437], ["Ga", 0.3328, 0.4994, 0.5437], ["Ga", 0.4995, 0.8334, 0.5435], ["Ga", 0.5006, 0.3343, 0.5433], ["Ga", 0.6678, 0.6674, 0.5434], ["Ga", 0.8342, 0.0001, 0.5437], ["Ga", 0.6663, 0.1668, 0.5433], ["Ga", 0.8338, 0.5003, 0.5433], ["Ga", 0.0, 0.8333, 0.5428], ["Ga", 0.9994, 0.3332, 0.5432], ["N", 0.0, 0.5, 0.5295], ["N", 0.1667, 0.8333, 0.5295], ["N", 0.0, 0.0, 0.5295], ["N", 0.1667, 0.3333, 0.5295], ["N", 0.3333, 0.6667, 0.5295], ["N", 0.3333, 0.1667, 0.5295], ["N", 0.5, 0.5, 0.5295], ["N", 0.6667, 0.8333, 0.5295], ["N", 0.5, 0.0, 0.5295], ["N", 0.6667, 0.3333, 0.5295], ["N", 0.8333, 0.6667, 0.5295], ["N", 0.8333, 0.1667, 0.5295], ["Ga", 0.0, 0.5, 0.4877], ["Ga", 0.1667, 0.8333, 0.4877], ["Ga", 0.0, 0.0, 0.4877], ["Ga", 0.1667, 0.3333, 0.4877], ["Ga", 0.3333, 0.6667, 0.4877], ["Ga", 0.3333, 0.1667, 0.4877], ["Ga", 0.5, 0.5, 0.4877], ["Ga", 0.6667, 0.8333, 0.4877], ["Ga", 0.5, 0.0, 0.4877], ["Ga", 0.6667, 0.3333, 0.4877], ["Ga", 0.8333, 0.6667, 0.4877], ["Ga", 0.8333, 0.1667, 0.4877], ["N", 0.1667, 0.6667, 0.4741], ["N", 0.3333, 1.0, 0.4741], ["N", 0.1667, 0.1667, 0.4741], ["N", 0.3333, 0.5, 0.4741], ["N", 0.5, 0.8333, 0.4741], ["N", 0.5, 0.3333, 0.4741], ["N", 0.6667, 0.6667, 0.4741], ["N", 0.8333, 1.0, 0.4741], ["N", 0.6667, 0.1667, 0.4741], ["N", 0.8333, 0.5, 0.4741], ["N", 0.0, 0.8333, 0.4741], ["N", 1.0, 0.3333, 0.4741], ["Ga", 0.1667, 0.6667, 0.4323], ["Ga", 0.3333, 1.0, 0.4323], ["Ga", 0.1667, 0.1667, 0.4323], ["Ga", 0.3333, 0.5, 0.4323], ["Ga", 0.5, 0.8333, 0.4323], ["Ga", 0.5, 0.3333, 0.4323], ["Ga", 0.6667, 0.6667, 0.4323], ["Ga", 0.8333, 1.0, 0.4323], ["Ga", 0.6667, 0.1667, 0.4323], ["Ga", 0.8333, 0.5, 0.4323], ["Ga", 0.0, 0.8333, 0.4323], ["Ga", 1.0, 0.3333, 0.4323], ["N", 0.0, 0.5, 0.4187], ["N", 0.1667, 0.8333, 0.4187], ["N", 0.0, 0.0, 0.4187], ["N", 0.1667, 0.3333, 0.4187], ["N", 0.3333, 0.6667, 0.4187], ["N", 0.3333, 0.1667, 0.4187], ["N", 0.5, 0.5, 0.4187], ["N", 0.6667, 0.8333, 0.4187], ["N", 0.5, 0.0, 0.4187], ["N", 0.6667, 0.3333, 0.4187], ["N", 0.8333, 0.6667, 0.4187], ["N", 0.8333, 0.1667, 0.4187], ["Ga", 0.0, 0.5, 0.3769], ["Ga", 0.1667, 0.8333, 0.3769], ["Ga", 0.0, 0.0, 0.3769], ["Ga", 0.1667, 0.3333, 0.3769], ["Ga", 0.3333, 0.6667, 0.3769], ["Ga", 0.3333, 0.1667, 0.3769], ["Ga", 0.5, 0.5, 0.3769], ["Ga", 0.6667, 0.8333, 0.3769], ["Ga", 0.5, 0.0, 0.3769], ["Ga", 0.6667, 0.3333, 0.3769], ["Ga", 0.8333, 0.6667, 0.3769], ["Ga", 0.8333, 0.1667, 0.3769], ["N", 0.1667, 0.6667, 0.3633], ["N", 0.3333, 1.0, 0.3633], ["N", 0.1667, 0.1667, 0.3633], ["N", 0.3333, 0.5, 0.3633], ["N", 0.5, 0.8333, 0.3633], ["N", 0.5, 0.3333, 0.3633], ["N", 0.6667, 0.6667, 0.3633], ["N", 0.8333, 1.0, 0.3633], ["N", 0.6667, 0.1667, 0.3633], ["N", 0.8333, 0.5, 0.3633], ["N", 0.0, 0.8333, 0.3633], ["N", 1.0, 0.3333, 0.3633], ["H", 0.3333, 1.0, 0.3415], ["H", 0.1667, 0.1667, 0.3415], ["H", 0.3333, 0.5, 0.3415], ["H", 0.5, 0.8333, 0.3415], ["H", 0.6667, 0.6667, 0.3415], ["H", 0.6667, 0.1667, 0.3415], ["H", 0.8333, 0.5, 0.3415], ["H", 0.0, 0.8333, 0.3415], ["H", 1.0, 0.3333, 0.3415], ["Ga", 0.0014, 0.5008, 0.0005], ["Ga", 0.1629, 0.8314, 0.9988], ["Ga", 0.0025, 0.9975, 0.9995], ["Ga", 0.1673, 0.3372, 0.9986], ["Ga", 0.3332, 0.6673, 0.9991], ["Ga", 0.335, 0.1693, 0.0004], ["Ga", 0.4975, 0.4982, 0.0002], ["Ga", 0.6637, 0.8359, 0.998], ["Ga", 0.4987, 0.0014, 0.9996], ["Ga", 0.6669, 0.3348, 0.0018], ["Ga", 0.8327, 0.6672, 0.0015], ["Ga", 0.8351, 0.1667, 0.0011], ["N", 0.168, 0.6679, 0.0132], ["N", 0.33, 0.9991, 0.013], ["N", 0.1665, 0.1694, 0.0126], ["N", 0.3328, 0.5024, 0.0136], ["N", 0.4969, 0.8339, 0.0134], ["N", 0.4988, 0.335, 0.0146], ["N", 0.6638, 0.668, 0.0126], ["N", 0.8352, 0.9984, 0.0125], ["N", 0.6675, 0.1655, 0.0139], ["N", 0.8357, 0.5016, 0.014], ["N", 0.0004, 0.8327, 0.0144], ["N", 0.0013, 0.3347, 0.0141], ["Ga", 0.1674, 0.6673, 0.055], ["Ga", 0.3327, 0.9995, 0.0549], ["Ga", 0.1666, 0.1675, 0.0547], ["Ga", 0.3329, 0.5004, 0.0551], ["Ga", 0.4993, 0.8332, 0.0549], ["Ga", 0.4994, 0.3337, 0.0558], ["Ga", 0.6658, 0.6671, 0.0548], ["Ga", 0.8336, 0.9992, 0.0548], ["Ga", 0.6666, 0.166, 0.0554], ["Ga", 0.8342, 0.5004, 0.0556], ["Ga", 0.0008, 0.8336, 0.0555], ["Ga", 0.0008, 0.3338, 0.0554], ["N", 0.0, 0.5, 0.0691], ["N", 0.1667, 0.8333, 0.0691], ["N", 0.0, 0.0, 0.0691], ["N", 0.1667, 0.3333, 0.0691], ["N", 0.3333, 0.6667, 0.0691], ["N", 0.3333, 0.1667, 0.0691], ["N", 0.5, 0.5, 0.0691], ["N", 0.6667, 0.8333, 0.0691], ["N", 0.5, 0.0, 0.0691], ["N", 0.6667, 0.3333, 0.0691], ["N", 0.8333, 0.6667, 0.0691], ["N", 0.8333, 0.1667, 0.0691], ["Ga", 0.0, 0.5, 0.1108], ["Ga", 0.1667, 0.8333, 0.1108], ["Ga", 0.0, 0.0, 0.1108], ["Ga", 0.1667, 0.3333, 0.1108], ["Ga", 0.3333, 0.6667, 0.1108], ["Ga", 0.3333, 0.1667, 0.1108], ["Ga", 0.5, 0.5, 0.1108], ["Ga", 0.6667, 0.8333, 0.1108], ["Ga", 0.5, 0.0, 0.1108], ["Ga", 0.6667, 0.3333, 0.1108], ["Ga", 0.8333, 0.6667, 0.1108], ["Ga", 0.8333, 0.1667, 0.1108], ["N", 0.1667, 0.6667, 0.1245], ["N", 0.3333, 1.0, 0.1245], ["N", 0.1667, 0.1667, 0.1245], ["N", 0.3333, 0.5, 0.1245], ["N", 0.5, 0.8333, 0.1245], ["N", 0.5, 0.3333, 0.1245], ["N", 0.6667, 0.6667, 0.1245], ["N", 0.8333, 1.0, 0.1245], ["N", 0.6667, 0.1667, 0.1245], ["N", 0.8333, 0.5, 0.1245], ["N", 0.0, 0.8333, 0.1245], ["N", 1.0, 0.3333, 0.1245], ["Ga", 0.1667, 0.6667, 0.1662], ["Ga", 0.3333, 1.0, 0.1662], ["Ga", 0.1667, 0.1667, 0.1662], ["Ga", 0.3333, 0.5, 0.1662], ["Ga", 0.5, 0.8333, 0.1662], ["Ga", 0.5, 0.3333, 0.1662], ["Ga", 0.6667, 0.6667, 0.1662], ["Ga", 0.8333, 1.0, 0.1662], ["Ga", 0.6667, 0.1667, 0.1662], ["Ga", 0.8333, 0.5, 0.1662], ["Ga", 0.0, 0.8333, 0.1662], ["Ga", 1.0, 0.3333, 0.1662], ["N", 0.0, 0.5, 0.1799], ["N", 0.1667, 0.8333, 0.1799], ["N", 0.0, 0.0, 0.1799], ["N", 0.1667, 0.3333, 0.1799], ["N", 0.3333, 0.6667, 0.1799], ["N", 0.3333, 0.1667, 0.1799], ["N", 0.5, 0.5, 0.1799], ["N", 0.6667, 0.8333, 0.1799], ["N", 0.5, 0.0, 0.1799], ["N", 0.6667, 0.3333, 0.1799], ["N", 0.8333, 0.6667, 0.1799], ["N", 0.8333, 0.1667, 0.1799], ["Ga", 0.0, 0.5, 0.2216], ["Ga", 0.1667, 0.8333, 0.2216], ["Ga", 0.0, 0.0, 0.2216], ["Ga", 0.1667, 0.3333, 0.2216], ["Ga", 0.3333, 0.6667, 0.2216], ["Ga", 0.3333, 0.1667, 0.2216], ["Ga", 0.5, 0.5, 0.2216], ["Ga", 0.6667, 0.8333, 0.2216], ["Ga", 0.5, 0.0, 0.2216], ["Ga", 0.6667, 0.3333, 0.2216], ["Ga", 0.8333, 0.6667, 0.2216], ["Ga", 0.8333, 0.1667, 0.2216], ["N", 0.1667, 0.6667, 0.2353], ["N", 0.3333, 1.0, 0.2353], ["N", 0.1667, 0.1667, 0.2353], ["N", 0.3333, 0.5, 0.2353], ["N", 0.5, 0.8333, 0.2353], ["N", 0.5, 0.3333, 0.2353], ["N", 0.6667, 0.6667, 0.2353], ["N", 0.8333, 1.0, 0.2353], ["N", 0.6667, 0.1667, 0.2353], ["N", 0.8333, 0.5, 0.2353], ["N", 0.0, 0.8333, 0.2353], ["N", 1.0, 0.3333, 0.2353], ["H", 0.3333, 1.0, 0.257], ["H", 0.1667, 0.1667, 0.257], ["H", 0.3333, 0.5, 0.257], ["H", 0.5, 0.8333, 0.257], ["H", 0.6667, 0.6667, 0.257], ["H", 0.6667, 0.1667, 0.257], ["H", 0.8333, 0.5, 0.257], ["H", 0.0, 0.8333, 0.257], ["H", 1.0, 0.3333, 0.257], ["O", 0.4756, 0.9898, 0.862], ["O", 0.4921, 0.6712, 0.9169], ["Zr", 0.7866, 0.4633, 0.8901], ["Nb", 0.428, 0.1134, 0.6677], ["O", 0.1694, 0.607, 0.7219], ["O", 0.0057, 0.1432, 0.7416], ["Zr", 0.6788, 0.7492, 0.8913], ["O", 0.3508, 0.0746, 0.9138], ["Nb", 0.9197, 0.7607, 0.9288], ["Nb", 0.9441, 0.2529, 0.7619], ["Nb", 0.6622, 0.0719, 0.8713], ["O", 0.8442, 0.8679, 0.9185], ["Zr", 0.2869, 0.9463, 0.8785], ["O", 0.5587, 0.6609, 0.8566], ["O", 0.6405, 0.862, 0.9606], ["O", 0.495, 0.013, 0.9603], ["O", 0.4582, 0.4875, 0.9609], ["O", 0.6397, 0.4233, 0.8519], ["O", 0.3301, 0.6647, 0.9576], ["O", 0.6497, 0.3318, 0.964], ["O", 0.9186, 0.7105, 0.8016], ["Nb", 0.9657, 0.3358, 0.937], ["O", 0.1468, 0.4221, 0.8508], ["O", 0.9678, 0.4643, 0.6383], ["Nb", 0.062, 0.8514, 0.6617], ["Nb", 0.5248, 0.4359, 0.7127], ["Nb", 0.6624, 0.2943, 0.8244], ["O", 0.5663, 0.3427, 0.9021], ["O", 0.1016, 0.6119, 0.8072], ["O", 0.3586, 0.5929, 0.8025], ["O", 0.4093, 0.4158, 0.8344], ["O", 0.5895, 0.107, 0.6865], ["O", 0.1744, 0.367, 0.9594], ["Nb", 0.4509, 0.3438, 0.8691], ["Zr", 0.1521, 0.4667, 0.8082], ["Nb", 0.9854, 0.5525, 0.718], ["O", 0.3444, 0.658, 0.6395], ["O", 0.4392, 0.5554, 0.695], ["O", 0.8245, 0.3585, 0.921], ["Zr", 0.9759, 0.3068, 0.6616], ["O", 0.525, 0.5511, 0.6371], ["Nb", 0.8098, 0.5054, 0.6611], ["O", 0.6176, 0.0953, 0.9117], ["O", 0.1633, 0.4837, 0.9144], ["O", 0.909, 0.3754, 0.7412], ["O", 0.7355, 0.2698, 0.8661], ["O", 0.1044, 0.9122, 0.8409], ["O", 0.1041, 0.35, 0.6966], ["O", 0.6471, 0.913, 0.894], ["O", 0.9283, 0.6341, 0.7458], ["O", 0.4681, 0.2644, 0.6941], ["O", 0.6493, 0.4828, 0.7419], ["Nb", 0.0454, 0.7029, 0.8337], ["O", 0.6878, 0.5301, 0.6841], ["O", 0.5528, 0.8373, 0.685], ["O", 0.0404, 0.9816, 0.9611], ["O", 0.8051, 0.1513, 0.6378], ["O", 0.372, 0.1723, 0.6364], ["O", 0.1909, 0.7542, 0.8592], ["O", 0.8402, 0.6798, 0.9627], ["Nb", 0.7906, 0.5787, 0.7769], ["O", 0.9811, 0.629, 0.9114], ["O", 0.7505, 0.6178, 0.9053], ["O", 0.2598, 0.9735, 0.6797], ["O", 0.9611, 0.2452, 0.8996], ["O", 0.917, 0.9934, 0.8065], ["Nb", 0.135, 0.3161, 0.8827], ["O", 0.84, 0.8223, 0.8607], ["O", 0.1695, 0.8202, 0.6357], ["O", 0.9899, 0.6712, 0.6853], ["Zr", 0.5284, 0.8854, 0.9317], ["O", 0.4975, 0.2278, 0.8118], ["O", 0.8766, 0.6748, 0.6379], ["O", 0.1158, 0.3102, 0.6369], ["O", 0.3447, 0.1712, 0.9608], ["O", 0.8687, 0.1941, 0.962], ["Nb", 0.9079, 0.9978, 0.7139], ["O", 0.8003, 0.0388, 0.8495], ["O", 0.6149, 0.8256, 0.8084], ["O", 0.6371, 0.5892, 0.793], ["O", 0.8358, 0.0826, 0.6868], ["O", 0.7686, 0.0874, 0.7701], ["O", 0.7738, 0.8537, 0.7302], ["O", 0.0107, 0.9319, 0.6948], ["O", 0.9648, 0.284, 0.8017], ["Nb", 0.3465, 0.5089, 0.9354], ["O", 0.089, 0.1557, 0.8601], ["O", 0.6799, 0.3632, 0.6377], ["O", 0.5053, 0.0129, 0.639], ["O", 0.1519, 0.4107, 0.7636], ["O", 0.3444, 0.4096, 0.8944], ["Nb", 0.9738, 0.9772, 0.8431], ["O", 0.0238, 0.5026, 0.9607], ["Zr", 0.1638, 0.6774, 0.9318], ["Nb", 0.1881, 0.0663, 0.934], ["Nb", 0.5136, 0.6032, 0.8193], ["O", 0.0201, 0.9602, 0.6378], ["O", 0.363, 0.3783, 0.7345], ["Nb", 0.6525, 0.007, 0.6659], ["O", 0.909, 0.5616, 0.854], ["O", 0.3294, 0.8244, 0.9104], ["O", 0.1579, 0.1894, 0.9155], ["O", 0.6609, 0.1159, 0.8217], ["O", 0.1026, 0.9027, 0.9076], ["O", 0.8715, 0.4086, 0.6881], ["O", 0.3499, 0.1605, 0.8635], ["Nb", 0.4912, 0.67, 0.6593], ["Nb", 0.7448, 0.0074, 0.8078], ["O", 0.7751, 0.4196, 0.7935], ["Zr", 0.5378, 0.1966, 0.9358], ["Zr", 0.245, 0.4625, 0.7233], ["O", 0.145, 0.8035, 0.9593], ["O", 0.6449, 0.841, 0.638]]}, "definitions": "The barrier for holes is the channel's valence edge less the insulator's, and that for electrons is the insulator's conduction edge less the channel's. By our own rule, the glass's valence edge passes over one filled level for every 20 anions, which in oxides usually puts it 0.2 to 0.7 eV under the highest, and with nitrogen can put it further. Its conduction edge passes over up to as many empty levels that are spread over fewer than ten atoms.", "run_times": ["r²SCAN and HSE06 on the channel's crystal (4 atoms): 11 s on 16 vCPUs (Intel Xeon).", "melt, quench and vibrations of the glass with PET-MAD, 6 runs (97 atoms): 950 to 1,126 s each on 4 vCPUs (Intel Xeon).", "r²SCAN relaxation of the glass in the DFT code, 6 runs (97 atoms): 210 to 1,498 s each on 16 vCPUs (AMD EPYC, Intel Xeon).", "levels of the glass in the DFT code, once with HSE06 and twice with dielectric-dependent PBE0, 6 runs (97 atoms): 181 to 534 s each on 16 vCPUs (AMD EPYC, Intel Xeon).", "melt and quench of the insulator on the channel with PET-MAD, 10 runs (281 atoms): 799 to 6,387 s each on 16 vCPUs (AMD EPYC, Intel Xeon).", "r²SCAN relaxation of the stack in the DFT code, 10 runs (371 atoms): 450 to 1,411 s each on 16 vCPUs (AMD EPYC, Intel Xeon)."]}